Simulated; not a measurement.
{"formula": "AgAu6Al", "space_group": "P4/mmm", "property": "orbital make-up of the electronic states", "method": {"name": "r²SCAN, with Löwdin's projections of the states", "program": "our DFT code", "known_error": "In our tests on 61 crystals, our DFT code and VASP agreed within 0.05 eV on a centre and 1 point on a share nine times in ten, but another choice of orbitals often changes a share by 10 to 60% of itself, and typically moves a centre by 0.1 eV, or by 0.3 for an early metal's d and 0.7 for a metal's p."}, "notes": ["Our DFT code projects the states on free atoms' orbitals, made orthogonal by Löwdin's method, and our own script averages over energy, so counts and shares are approximate.", "A shell's centre is the mean energy of the middle 80% of its filled states, over all its element's atoms, and its marks are the means around their 10% and 90% points. Its count includes its share of the bonds, so a formally empty shell has one too.", "Energies are from the Fermi level, and states are counted down to −12 eV, or −17 for Al 3p. A shell may have gaps between its marks, so its centre is a mean and needn't be a level. Weight in a distant band can pull a mark far out, and the centre too.", "Densities of states are of both spins, and are converged to about 5%, except beside narrow peaks and in dips. Those at the Fermi level are averaged over about 0.1 eV, so beside a steep edge they take in its tail.", "These states are calculated without spin–orbit coupling, which would split Au 5d."], "caution": "Some of these results are doubtful; see the notes after them.", "values": {"filled_shells": {"Ag 4d": {"electrons_per_atom": 9.9, "centre_eV": -4.62, "lower_mark_eV": -6.4, "upper_mark_eV": -3.0}, "Au 5d": {"electrons_per_atom": 9.7, "centre_eV": -4.76, "lower_mark_eV": -6.7, "upper_mark_eV": -2.8}, "Al 3p": {"electrons_per_atom": 2.5, "centre_eV": -4.57, "lower_mark_eV": -7.9, "upper_mark_eV": -0.5}}, "states_at_the_fermi_level_per_eV_per_atom": 0.3, "mean_states_per_eV_per_atom_in_ranges_from_the_fermi_level": {"−1.5 to 0 eV": 0.25, "−0.3 to 0 eV": 0.31, "0 to 0.3 eV": 0.29, "0 to 1.5 eV": 0.27}, "shares_at_the_fermi_level_percent": {"Au 5d": 26, "Al 3p": 20, "Ag 4d": 2, "the rest": 52}, "states_at_the_fermi_level_per_eV_per_atom_of_its_element": {"Ag 4d": 0.038, "Au 5d": 0.1, "Al 3p": 0.48}}, "structure": {"cell": {"a": 5.857, "c": 3.987}, "sites": [["Ag", "1a", 0, 0, 0], ["Au", "2f", 0, 0.5, 0], ["Au", "4k", 0.2574, 0.2574, 0.5], ["Al", "1c", 0.5, 0.5, 0]], "relaxed_in": "r²SCAN", "starting_structure": "a calculated one from the Alexandria database"}, "ground_state": {"method": "r²SCAN", "program": "our DFT code", "energy_above_hull_meV_per_atom": 32, "magnetic_order": "none"}, "notes_on_the_results": {"notes": ["Within 1.5 eV of the Fermi level the density of states, per eV and atom and averaged over about 0.1 eV, is highest (0.31) at −0.15 eV. Within 1.5 eV of the Fermi level it is lowest (0.17) at −1.25 eV.", "The rest of the states lies in shells that aren't named, such as most elements' outer s, or in no orbital, as between the atoms. At the Fermi level it is so large that the named shells are a poor description. Most metals' empty p shells aren't projected on, so their neighbours' counts and shares take in part of that weight.", "The remaining notes are on the crystal's structure and ground state.", "The crystal's relaxation began in space group Amm2 with 8 atoms in the primitive cell, and ended within 0.03 Å of the higher symmetry of space group P4/mmm."]}, "run_times": {"this_property": ["Our DFT code, r²SCAN single point with density of states (8 atoms, 324 k-points, 2,057-point k-mesh for the density of states): 18 s on 16 vCPUs (AMD EPYC)."]}}